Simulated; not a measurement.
{"formula": "Na6OSI2", "space_group": "Fm-3m", "property": "electric field gradients and quadrupole couplings", "method": {"name": "r²SCAN", "program": "dft", "known_error": "In our tests on 74 crystals, 83 quadrupole couplings of various elements lay typically 10% from the measured ones, and within 25% four times in five, though small ones can be far off."}, "notes": ["The gradients are for atoms at rest. Vzz is the tensor's principal value of largest size. A coupling is the size of eQVzz/h, for the isotope's tabulated quadrupole moment Q (Stone, IAEA, INDC(NDS)-0833, 2021).", "Spin–orbit coupling is left out, which can move the gradients at and beside I. In our tests it moved some heavy elements' by next to nothing, and Bi's in Bi₂Se₃ by over half.", "The remaining notes are on the crystal's structure and ground state.", "The gap in r²SCAN is typically 20 to 30% too narrow, by our tests."], "values": {"sites": {"Na": {"Vzz_1e21_V_per_m2": -3.67, "asymmetry": 0.0, "Vzz_axis": "along ⟨100⟩ (towards a neighbouring O)", "isotope": "23Na", "quadrupole_coupling_size_MHz": 9.23, "highest_NQR_line_MHz": 4.61}, "O": {"Vzz_1e21_V_per_m2": 0.0}, "S": {"Vzz_1e21_V_per_m2": 0.0}, "I": {"Vzz_1e21_V_per_m2": 0.0}}}, "structure": {"cell": {"a": 9.909}, "sites": [["Na", "24e", 0.2309, 0, 0], ["O", "4a", 0, 0, 0], ["S", "4b", 0.5, 0.5, 0.5], ["I", "8c", 0.25, 0.25, 0.25]], "relaxed_in": "r²SCAN", "starting_structure": "a calculated one from the Open Quantum Materials Database"}, "ground_state": {"method": "r²SCAN", "program": "dft", "energy_above_hull_meV_per_atom": 25, "magnetic_order": "none"}, "notes_on_the_results": {"notes": ["Among the atoms of Na, Vzz lies along 3 different directions."]}, "run_times": {"this_property": ["r²SCAN single point with electric field gradients (10 atoms, 6×6×6 k-mesh): 10 s on 4 vCPUs (Intel Xeon)."]}}